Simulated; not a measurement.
{"formula": "Bi5CuS8", "space_group": "F-43m", "property": "spin–orbit splittings at the band edges", "method": {"name": "r²SCAN with spin–orbit coupling", "program": "dft", "known_error": "In our tests on 11 semiconductors with no atom heavier than tellurium, r²SCAN's split-off energies were typically 5% under the measured ones (in Carrier and Wei, arXiv:cond-mat/0403409), while its gaps are usually too narrow, and its spin splittings have had only one test against measurement (Sakano et al., arXiv:1205.3005)."}, "notes": ["The bands, and so the gap, were made self-consistent with spin–orbit coupling, with no atom moved.", "Coordinates of k are in the reciprocal axes of the conventional cell.", "The remaining notes are on the crystal's structure and ground state.", "r²SCAN+rVV10 puts Cu's and Ag's filled d levels too high, so such a compound's gap is typically 0.6 to 1.1 eV too narrow, and can close.", "With spin–orbit coupling a gap in r²SCAN+rVV10 is usually too narrow, so it needn't be nearer the real one than the gap without."], "caution": "The crystal's structure or ground state is in some doubt; see the notes after the results.", "values": {"r²SCAN_gap_without_the_coupling_eV": 1.26, "r²SCAN_gap_with_the_coupling_eV": 0.92, "valence_top_at": "near k = (0.46, 0.44, 0)", "conduction_bottom_at": "near k = (1, 0.17, 0)", "valence_spin_splitting_meV": 8, "conduction_spin_splitting_meV": 300, "conduction_spin_splitting_coefficient_α_eV_Å": 1.7}, "structure": {"cell": {"a": 11.387}, "sites": [["Bi", "4a", 0, 0, 0], ["Bi", "16e", 0.6191, 0.6191, 0.6191], ["Cu", "4c", 0.25, 0.25, 0.25], ["S", "16e", 0.3711, 0.3711, 0.3711], ["S", "16e", 0.8657, 0.8657, 0.8657]], "relaxed_in": "r²SCAN+rVV10", "starting_structure": "a calculated one from the Alexandria database"}, "ground_state": {"method": "r²SCAN+rVV10", "program": "dft", "energy_above_hull_meV_per_atom": 91, "magnetic_order": "none"}, "notes_on_the_results": {"notes": ["Without the coupling, neither edge is a threefold level that lies clear of the other bands, so no split-off energy is given.", "Spins at the valence edge: the band's two branches lie 7.8 meV apart. The edge is a valley away from the k-points at which time reversal makes them meet, so it has no linear coefficient.", "Spins at the conduction edge: the band's two branches lie 301 meV apart. The edge lies 0.092 Å⁻¹ from X, where time reversal makes them meet, and 69 meV lower than the band there. Near X they part by 2αk, with a linear coefficient α of 1.70 eV Å across [1 0 0] and next to nothing along it. The spins turn the opposite way to k as k goes round the point, in Dresselhaus's pattern. Their component along any one axis makes up at most 50% of their squared length, with each direction of k weighted by its splitting squared. The points that are equivalent to it, or nearly, have other axes, and over them all the share is 33%. Rashba's pattern makes up 0% of the spins' squared length, with the same weights.", "The remaining notes are on the crystal's structure and ground state.", "Another structure of this formula, one from the Materials Project in space group C2, lies 80 meV per atom below the crystal."]}, "run_times": {"this_property": ["r²SCAN single point, 2 runs (14 atoms): 7 s (3×3×3 k-mesh) and 10 s (5×5×5 k-mesh) on 4 vCPUs (AMD EPYC).", "r²SCAN single point with band energies, 3 runs (14 atoms, 3×3×3 k-mesh): from 16 s (bands at 22 k-points) to 20 s (bands at 18 k-points) on 4 vCPUs (AMD EPYC), summing to 54 s.", "r²SCAN+SOC single point with band energies (14 atoms, 3×3×3 k-mesh, with a search for the band edges over many further k-points): 36 s on 16 vCPUs (AMD EPYC).", "Together these used 14 vCPU-minutes."]}}